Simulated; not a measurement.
{"formula": "Na5At4Cl", "space_group": "I4/mmm", "property": "refractive index and optical absorption", "method": {"name": "r²SCAN+rVV10 by independent particles, moved to HSE06's gap, without excitons, local fields, phonons or spin–orbit coupling", "program": "dft", "known_error": "In our tests on 54 crystals with direct gaps over 1.2 eV, it missed the refractive index measured below the gap by 3% on average, while Abbe numbers were about a quarter too high, and absorption near the edge was often only half the measured."}, "notes": ["If p, d or f levels of At form a band edge, spin–orbit coupling mixes them, which can shrink the spread between polarisations.", "The onsets rest on HSE06's gap, which is too narrow in such halides, and leave out excitons, which lower a real edge and so take back part of that error. In our tests on five, that gap lay from 1.5 eV under the measured edge of absorption to 0.3 above it.", "The remaining notes are on the crystal's structure and ground state.", "Nearly all the compounds of At from which the hull is built are copies of like elements' compounds, so a missing competing phase is likelier than usual.", "Spin–orbit coupling, left out unless a result names it, is strong in At. In our r²SCAN tests it raised four astatides' formation energies by 0.2 eV per At atom, lowered KAtF₄'s by as much, and narrowed the astatides' gaps by up to 0.9 eV.", "The gap in r²SCAN+rVV10 is typically 20 to 30% too narrow, by our tests.", "With spin–orbit coupling a gap in r²SCAN+rVV10 is usually too narrow, so it needn't be nearer the real one than the gap without."], "caution": "Some of these results are doubtful; see the notes after them.", "structure": {"cell": {"a": 4.566, "c": 31.992}, "sites": [["Na", "2a", 0, 0, 0], ["Na", "4e", 0, 0, 0.2014], ["Na", "4e", 0, 0, 0.4133], ["At", "4e", 0, 0, 0.0971], ["At", "4e", 0, 0, 0.3039], ["Cl", "2b", 0, 0, 0.5]], "relaxed_in": "r²SCAN+rVV10", "starting_structure": "a guess, made by putting other elements into another crystal's structure, with its cell estimated from like compounds, by learned potentials and a fit to DFT's volumes"}, "values": {"refractive_index_at_long_wavelengths": 1.92, "electronic_permittivity": 3.67, "refractive_index_at_589_nm": 1.98, "refractive_index_at_589_nm_by_polarisation": {"across c": 1.99, "along c": 1.98}, "birefringence_at_long_wavelengths": 0.007, "birefringence_at_589_nm": 0.009, "abbe_number": 19, "onset_of_direct_absorption_at_1_per_μm_eV": 3.58, "onset_above_band_gap_eV": 0.03, "onset_of_direct_absorption_at_10_per_μm_eV": 4.7, "direct_absorption_at_589_nm_per_μm": 0, "efficiency_of_an_ideal_solar_cell_0.5_μm_thick_by_direct_absorption_percent": 0.9}, "ground_state": {"method": "r²SCAN+rVV10", "program": "dft", "energy_above_hull_meV_per_atom": 39, "magnetic_order": "none"}, "notes_on_the_results": {"notes": ["Every transition is moved up by 0.27 eV, which makes the least direct gap 3.55 eV, as in HSE06. That is also its band gap.", "The transition across r²SCAN+rVV10's least direct gap, at Γ, is allowed: its Kane energy 2|p|²/m is 6.50 eV, as a mean over polarisations (9.7 across c and 0.00 along c). That is summed over the 2 transitions within about 0.03 eV of the lowest.", "Some polarisation reaches 1 per μm at 3.56 eV, and at 3.72 eV all of them do, a spread of 0.15 eV. By axis, it is first reached at 3.56 eV across c and 3.72 eV along c.", "Up to 11 eV, the mean ε₂, smoothed by 0.1 eV, has peaks of 7.5 at 6.5 eV and 6.1 at 8.1 eV.", "Spin–orbit coupling, which is left out, narrows the least direct gap by 0.98 eV, and may move the onsets by as much. The Abbe number would be lower, with the edge so near to blue light. A solar cell's efficiency could be far from this one."]}, "run_times": {"this_property": ["HSE06 single point with band energies (10 atoms, 25 k-points, bands at 2 k-points): 12 s on 16 vCPUs (AMD EPYC).", "r²SCAN+rVV10 single point with independent-particle optics, 2 runs (10 atoms, 49 k-points): 33 s (1 k-point for the optics, 24 empty bands) and 3.7 min (58 empty bands, k·p interpolation between the k-points) on 4 vCPUs (Intel Xeon).", "Together these used 20 vCPU-minutes."]}}